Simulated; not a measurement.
{"formula": "Ca8NiAg2", "space_group": "C2/m", "property": "orbital make-up of the electronic states", "method": {"name": "r²SCAN, with Löwdin's projections of the states", "program": "our DFT code", "known_error": "In our tests on 61 crystals, our DFT code and VASP agreed within 0.05 eV on a centre and 1 point on a share nine times in ten, but another choice of orbitals often changes a share by 10 to 60% of itself, and typically moves a centre by 0.1 eV, or by 0.3 for an early metal's d and 0.7 for a metal's p."}, "notes": ["Our DFT code projects the states on free atoms' orbitals, made orthogonal by Löwdin's method, and our own script averages over energy, so counts and shares are approximate.", "A shell's centre is the mean energy of the middle 80% of its filled states, over all its element's atoms, and its marks are the means around their 10% and 90% points. Its count includes its share of the bonds, so a formally empty shell has one too.", "Energies are from the Fermi level, and states are counted down to −12 eV. A shell may have gaps between its marks, so its centre is a mean and needn't be a level. Weight in a distant band can pull a mark far out, and the centre too.", "Densities of states are of both spins, and are converged to about 5%, except beside narrow peaks and in dips. Those at the Fermi level are averaged over about 0.1 eV, so beside a steep edge they take in its tail.", "The empty d shell of Ca is projected on for the shares, and not for the counts.", "The d shell of Ca is wide enough to take in part of the neighbours' states, so its weight at the Fermi level can be too high."], "caution": "Some of these results are doubtful; see the notes after them.", "values": {"filled_shells": {"Ni 3d": {"electrons_per_atom": 9.3, "centre_eV": -1.55, "lower_mark_eV": -1.8, "upper_mark_eV": -1.3}, "Ag 4d": {"electrons_per_atom": 9.9, "centre_eV": -5.12, "lower_mark_eV": -5.3, "upper_mark_eV": -5.0}}, "states_at_the_fermi_level_per_eV_per_atom": 0.73, "mean_states_per_eV_per_atom_in_ranges_from_the_fermi_level": {"−1.5 to 0 eV": 0.73, "−0.3 to 0 eV": 0.67, "0 to 0.3 eV": 0.78, "0 to 1.5 eV": 0.98}, "shares_at_the_fermi_level_percent": {"Ca 3d": 56, "Ni 3d": 2, "the rest": 42}, "states_at_the_fermi_level_per_eV_per_atom_of_its_element": {"Ca 3d": 0.56, "Ni 3d": 0.13, "Ag 4d": 0.02}}, "structure": {"cell": {"a": 22.569, "b": 4.177, "c": 7.844, "beta": 92.38}, "sites": [["Ca", "4i", 0.104, 0, 0.5224], ["Ca", "4i", 0.1225, 0, 0.0169], ["Ca", "4i", 0.2651, 0, 0.2912], ["Ca", "4i", 0.4939, 0, 0.7705], ["Ni", "2a", 0, 0, 0], ["Ag", "4i", 0.3367, 0, 0.695]], "relaxed_in": "r²SCAN", "starting_structure": "a calculated one from the Alexandria database"}, "ground_state": {"method": "r²SCAN", "program": "our DFT code", "energy_above_hull_meV_per_atom": 61, "magnetic_order": "none"}, "notes_on_the_results": {"notes": ["Within 1.5 eV of the Fermi level the density of states, per eV and atom and averaged over about 0.1 eV, is highest (2.60) at the lower end of that range. Within 1.5 eV of the Fermi level it is lowest (0.38) at −0.85 eV.", "The rest of the states lies in shells that aren't named, such as most elements' outer s, or in no orbital, as between the atoms. At the Fermi level it is so large that the named shells are a poor description. Most metals' empty p shells aren't projected on, so their neighbours' counts and shares take in part of that weight."]}, "run_times": {"this_property": ["Our DFT code, r²SCAN single point with density of states, 2 runs (11 atoms, 405 k-points, 2,304-point k-mesh for the density of states): 2.0 to 2.1 min each on 16 vCPUs (AMD EPYC).", "Of these, the runs added for the analysis of the shells (methods run: r²SCAN) used 34 vCPU-minutes.", "Of these, the runs added for the analysis of the Fermi level (methods run: r²SCAN) used 32 vCPU-minutes.", "A calculation may also rest on runs that weren't added for it."]}}